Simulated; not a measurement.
{"formula": "C7H14Cl2N4O2Zn", "space_group": "P-1", "property": "band gap under pressure", "method": {"name": "r²SCAN+rVV10, from cells of slightly less and more volume with the shape and atoms relaxed, at 0 K", "program": "dft", "known_error": "In our tests of r²SCAN on nine mostly stiff crystals without moments, the gap's dE/d ln V was on average 1.0 eV from the measured one and its dE/dP 7 meV per GPa, though a soft crystal's error per GPa can be many times that."}, "notes": ["Its molecules, chains or layers are only weakly bound to one another, so the modulus, and any slope per GPa, is rough.", "The remaining notes are on the crystal's structure and ground state.", "In a crystal of molecules, the gap in r²SCAN+rVV10 was typically 35 to 45% narrower than by G₀W₀ in our tests."], "caution": "Some of these results are doubtful; see the notes after them.", "structure": {"cell": {"a": 7.525, "b": 7.642, "c": 10.451, "alpha": 90.04, "beta": 90.79, "gamma": 90.58}, "sites": [["Zn", "2i", 0.2272, 0.1885, 0.3946], ["C", "2i", 0.1873, 0.3035, 0.8577], ["C", "2i", 0.2291, 0.1811, 0.9684], ["C", "2i", 0.3241, 0.2714, 0.6454], ["C", "2i", 0.3404, 0.7909, 0.7271], ["C", "2i", 0.3655, 0.7268, 0.5941], ["C", "2i", 0.4656, 0.7724, 0.0562], ["C", "2i", 0.4948, 0.6446, 0.1651], ["O", "2i", 0.3909, 0.2299, 0.0311], ["O", "2i", 0.478, 0.3068, 0.5846], ["N", "2i", 0.1888, 0.2101, 0.5807], ["N", "2i", 0.23, 0.6487, 0.5347], ["N", "2i", 0.3368, 0.3111, 0.7703], ["N", "2i", 0.4788, 0.2436, 0.456], ["H", "2i", 0.0661, 0.2617, 0.8083], ["H", "2i", 0.078, 0.1805, 0.6311], ["H", "2i", 0.1167, 0.6257, 0.584], ["H", "2i", 0.1259, 0.1877, 0.0405], ["H", "2i", 0.166, 0.4356, 0.895], ["H", "2i", 0.2352, 0.608, 0.4427], ["H", "2i", 0.2378, 0.0457, 0.9335], ["H", "2i", 0.2549, 0.9056, 0.7236], ["H", "2i", 0.2714, 0.6908, 0.7825], ["H", "2i", 0.3457, 0.7351, 0.0022], ["H", "2i", 0.3855, 0.6517, 0.2313], ["H", "2i", 0.4483, 0.9049, 0.0944], ["H", "2i", 0.4666, 0.8246, 0.7736], ["H", "2i", 0.5009, 0.5107, 0.1283], ["Cl", "2i", 0.1129, 0.4151, 0.2813], ["Cl", "2i", 0.1791, 0.9466, 0.2834]], "relaxed_in": "r²SCAN+rVV10", "starting_structure": "a measured one from the Crystallography Open Database"}, "values": {"gap_slope_with_pressure_meV_per_GPa": -73.2, "gap_slope_with_log_volume_eV": 0.82, "least_direct_gap_slope_with_log_volume_eV": 0.87, "hydrostatic_bulk_modulus_GPa": 11.2}, "ground_state": {"method": "r²SCAN+rVV10", "program": "dft", "energy_above_hull_meV_per_atom": 228, "band_gap_eV": 4.69, "magnetic_order": "none"}, "notes_on_the_results": {"notes": ["With 2% less and more volume (steps of 0.02 in ln V), and the shape and atoms relaxed, the pressure changes by +0.24 and −0.21 GPa, which is a bulk modulus of 11.2 GPa. Each 1% of volume changes a by 0.23%, b by 0.46% and c by 0.32%, and the angles too.", "The r²SCAN+rVV10 gap changes by −16 meV when squeezed and by +17 meV when stretched, so dE/d ln V is 0.82 eV and dE/dP is −73.2 meV per GPa.", "The least direct gap changes by −17 meV when squeezed and by +18 meV when stretched, so its dE/d ln V is 0.87 eV and its dE/dP is −77.8 meV per GPa.", "A slope of under 1 eV in the volume is within the method's error, so even its sign is unsure.", "The remaining notes are on the crystal's structure and ground state.", "Its volume ends 5% smaller than in the measured structure from which it began. The calculation leaves out thermal and zero-point expansion."]}, "run_times": {"this_property": ["r²SCAN+rVV10 relaxation in a fixed cell, 11 runs (60 atoms, 64 k-points): from 24 s (4 steps) to 4.2 min (12 steps) on 16 vCPUs, summing to 19 min.", "r²SCAN+rVV10 single point with band energies, 3 runs (60 atoms, 18 k-points, bands at 49 k-points): 12 to 31 s each on 16 vCPUs, summing to 73 s.", "Together these used 5.4 vCPU-hours."]}}